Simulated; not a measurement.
{"formula": "RaReF6", "space_group": "R-3m", "property": "relaxed structure and formation energy", "method": {"name": "r²SCAN", "program": "our DFT code", "known_error": "On oxides and halides in our tests, it missed measured formation enthalpies by 0.07 eV per atom and volumes by 1% on average."}, "notes": ["A learned potential took the relaxation's first steps, and DFT finished it. No distortion of lower symmetry was looked for, except any that an order of spins or orbitals brings, so the crystal may be unstable against one.", "The values with spin–orbit coupling rest on a further run, with no atom moved and the spins started along c. All the others leave it out. In our tests on six compounds, our DFT code and VASP differed by 0.01 eV per atom on average in the coupling's effect on the formation energy.", "The hull is built from a list of measured and predicted phases of these elements, in the same method. Most of those were relaxed by a learned potential and then loosely by DFT, which in a few left the potential's cell as it was.", "In our tests the cohesive energies of 22 transition metals missed by 0.4 eV per atom on average, and a compound carries its elements' errors in proportion.", "The formation energy is relative to bcc Ra, hcp Re and F₂ molecules.", "Our list of phases has no other structure of this formula, so none was compared.", "Nearly all the compounds of Ra from which the hull is built are copies of like elements' compounds, so a missing competing phase is likelier than usual.", "Radium has no stable isotope, so this crystal is radioactive.", "With spin–orbit coupling a gap in r²SCAN is usually too narrow, so it needn't be nearer the real one than the gap without.", "The magnetic orders were compared without spin–orbit coupling, which is strong on Re, and can change which is lowest.", "r²SCAN can choose the wrong magnetic order, or give one to a crystal that really has none."], "caution": "Some of these results are doubtful; see the notes after them.", "values": {"formation_energy_eV_per_atom": -3.1, "energy_above_hull_meV_per_atom": 0, "cohesive_energy_eV_per_atom": 4.88, "band_gap_eV": 2.63, "gap_is_direct": false, "least_direct_gap_eV": 4.43, "density_g_per_cm3": 6.94, "volume_Å3_per_atom": 15.74, "magnetic_order": "ferromagnetic", "kind_of_order_is_decided_in_this_method": false, "net_moment_μB_per_formula_unit": 3.0, "formation_energy_with_spin_orbit_eV_per_atom": -3.088, "band_gap_with_spin_orbit_eV": 2.28, "dimensions_of_bonding": 3, "is_polar": false, "nearest_neighbours_Å": {"Re–F": 1.96, "Ra–F": 2.86}, "neighbours": {"Ra": "12 F (6 at 2.86 and 6 at 2.97 Å)", "Re": "6 F at 1.96 Å [ReF₆ octahedron, angles 85 to 95°]", "F": "1 Re at 1.96 Å and 2 Ra at 2.86 and 2.97 Å"}, "shortest_distances_of_other_pairs_Å": {"Ra–Re": 3.76}, "lowest_mixture_of_other_formulas": [{"formula": "Ra2ReF8", "space_group": "C2/m", "share_of_atoms": 0.688, "formation_energy_eV_per_atom": -3.312, "structure_is_by_analogy": true}, {"formula": "ReF4", "space_group": "P-1", "share_of_atoms": 0.312, "formation_energy_eV_per_atom": -2.279, "structure_is_from": "our own calculations"}], "energy_above_that_mixture_meV_per_atom": -110}, "structure": {"cell": {"a": 7.617, "c": 7.519}, "sites": [["Ra", "3a", 0, 0, 0], ["Re", "3b", 0, 0, 0.5], ["F", "18h", 0.1163, 0.8837, 0.6624]], "relaxed_in": "r²SCAN", "before_relaxation": {"source": "a guess, made by putting other elements into another crystal's structure, with its cell estimated from like compounds, by learned potentials and a fit to DFT's volumes", "space_group": "R-3m", "cell": {"a": 7.5, "c": 7.362}, "sites": [["Ra", "3a", 0, 0, 0], ["Re", "3b", 0, 0, 0.5], ["F", "18h", 0.1181, 0.8819, 0.6684]]}}, "notes_on_the_results": {"notes": ["The lowest orders that were compared lie within 1 meV per magnetic atom of each other, so in this method the crystal would order only below about 10 K, if at all, unless other pairs of spins couple more strongly.", "Through its 12 F, Ra shares faces with 2 Re, edges with 6 Ra, and corners with 6 Re. Through its 6 F, Re shares faces with 2 Ra, and corners with 6 Ra.", "The relaxed crystal is itself among the listed phases, one built by analogy with a form of BaReF₆.", "The magnetic order is undecided, since the lowest states are too close to rank with confidence.", "The gap depends on the order: in r²SCAN and on the same k-points, another state, with opposed spins and no net moment, has a gap that is 0.08 eV wider.", "The band gap runs from the top of the valence bands at the zone-boundary point k = (0.5, 0, 0.5) in the majority spin to the bottom of the conduction bands at the zone-boundary point k = (0.5, 0.5, 0) in the other. The least direct gap within one spin lies at the zone-boundary point k = (0.5, 0.5, 0). Here k is in the reciprocal axes of the conventional cell.", "Without a U, the gap in r²SCAN of a compound with moments on an open d shell can be several times too narrow."]}, "run_times": {"relaxation_and_ground_state": ["The learned potential PET-MAD, first guess at the structure, which DFT may not use (8 atoms): 13 s on 4 vCPUs (Intel Xeon).", "Our DFT code, r²SCAN single point, 11 runs: from 6 s (8 atoms, 108 k-points, light settings) to 32 s (8 atoms, 432 k-points, spin-polarised) on 4 vCPUs (Intel Xeon), summing to 3.8 min.", "Our DFT code, r²SCAN single point, 2 runs (spin-polarised): 17 s (16 atoms, 216 k-points) and 19 s (32 atoms, 108 k-points) on 16 vCPUs (AMD EPYC).", "Our DFT code, r²SCAN relaxation (8 atoms, 108 k-points, spin-polarised, 8 steps): 1.8 min on 4 vCPUs (Intel Xeon).", "Our DFT code, r²SCAN single point with band energies (8 atoms, 432 k-points, bands at 60 k-points, spin-polarised): 14 s on 16 vCPUs (Intel Xeon).", "Our DFT code, r²SCAN single point with band energies, 2 runs (8 atoms, spin-polarised): 20 s (54 k-points, bands at 11 k-points) and 43 s (432 k-points, bands at 10 k-points) on 4 vCPUs (Intel Xeon).", "Our DFT code, r²SCAN+SOC single point with band energies (8 atoms, 54 k-points, bands at 11 k-points): 2.0 min on 4 vCPUs (Intel Xeon).", "Our DFT code, r²SCAN+SOC single point with band energies (8 atoms, 54 k-points, with a search for the band edges over many further k-points): 23 s on 16 vCPUs (AMD EPYC).", "Together these used 55 vCPU-minutes."]}}